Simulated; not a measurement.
{"formula": "C12H32Cl2MgN4O6", "space_group": "P-1", "property": "orbital make-up of the electronic states", "method": {"name": "r²SCAN+rVV10, with Löwdin's projections of the states", "program": "our DFT code", "known_error": "In our tests on 61 crystals, our DFT code and VASP agreed within 0.05 eV on a centre and 1 point on a share nine times in ten, but another choice of orbitals often changes a share by 10 to 60% of itself, and typically moves a centre by 0.1 eV, or by 0.3 for an early metal's d and 0.7 for a metal's p."}, "notes": ["Our DFT code projects the states on free atoms' orbitals, made orthogonal by Löwdin's method, and our own script averages over energy, so counts and shares are approximate.", "A shell's centre is the mean energy of the middle 80% of its filled states, over all its element's atoms, and its marks are the means around their 10% and 90% points. Its count includes its share of the bonds, so a formally empty shell has one too.", "What a shell has below the lowest energy that is counted, as in the 2s bands of N, O and F, is left out, so its count can be short.", "Energies are from the valence-band top, and states are counted down to −12 eV. A shell may have gaps between its marks, so its centre is a mean and needn't be a level. Weight in a distant band can pull a mark far out, and the centre too.", "The shares of the highest filled and the lowest empty state are means over any states that are degenerate with them. Those within 0.3 eV can differ, since a flatter band nearby can outweigh that state.", "The rest of the states lies in shells that aren't named, such as most elements' outer s, or in no orbital, as between the atoms. Most metals' empty p shells aren't projected on, so their neighbours' counts and shares take in part of that weight.", "The remaining notes are on the crystal's structure and ground state.", "In a crystal of molecules, the gap in r²SCAN+rVV10 was typically 35 to 45% narrower than by G₀W₀ in our tests."], "structure": {"cell": {"a": 7.847, "b": 7.966, "c": 8.748, "alpha": 90.56, "beta": 90.47, "gamma": 111.9}, "sites": [["N", "2i", 0.1028, 0.2206, 0.5593], ["N", "2i", 0.4664, 0.7589, 0.8022], ["H", "2i", 0.0453, 0.8174, 0.6474], ["H", "2i", 0.0648, 0.3571, 0.0861], ["H", "2i", 0.096, 0.8265, 0.2799], ["H", "2i", 0.076, 0.4106, 0.4062], ["H", "2i", 0.1088, 0.7174, 0.0216], ["H", "2i", 0.1271, 0.7202, 0.4936], ["H", "2i", 0.1953, 0.5709, 0.8134], ["H", "2i", 0.2631, 0.1075, 0.4351], ["H", "2i", 0.3125, 0.5666, 0.6415], ["H", "2i", 0.3092, 0.9196, 0.789], ["H", "2i", 0.3489, 0.3466, 0.447], ["H", "2i", 0.362, 0.2187, 0.6108], ["H", "2i", 0.3783, 0.354, 0.0804], ["H", "2i", 0.3691, 0.4771, 0.8115], ["H", "2i", 0.4282, 0.9091, 0.6195], ["H", "2i", 0.4495, 0.961, 0.219], ["Mg", "1a", 0, 0, 0], ["C", "2i", -0.005, 0.2768, 0.4498], ["C", "2i", 0.0365, 0.1623, 0.6963], ["C", "2i", 0.28, 0.2229, 0.5109], ["C", "2i", 0.3276, 0.5831, 0.7659], ["C", "2i", 0.3827, 0.2255, 0.12], ["C", "2i", 0.4374, 0.9165, 0.7447], ["O", "2i", 0.0303, 0.7554, 0.9531], ["O", "2i", 0.1164, 0.102, 0.7919], ["O", "2i", 0.2529, 0.0787, 0.0972], ["Cl", "2i", 0.2567, 0.6061, 0.1741]], "relaxed_in": "r²SCAN+rVV10", "starting_structure": "a measured one from the Crystallography Open Database"}, "values": {"filled_shells": {"N 2p": {"electrons_per_atom": 2.9, "centre_eV": -4.19, "lower_mark_eV": -7.5, "upper_mark_eV": -0.3}, "H 1s": {"electrons_per_atom": 0.6, "centre_eV": -5.08, "lower_mark_eV": -8.3, "upper_mark_eV": -2.1}, "C 2p": {"electrons_per_atom": 2.8, "centre_eV": -5.06, "lower_mark_eV": -7.9, "upper_mark_eV": -3.4}, "O 2p": {"electrons_per_atom": 4.9, "centre_eV": -3.57, "lower_mark_eV": -7.2, "upper_mark_eV": -0.7}, "Cl 3p": {"electrons_per_atom": 5.7, "centre_eV": -0.37, "lower_mark_eV": -1.0, "upper_mark_eV": -0.1}}, "shares_within_0.3_eV_of_the_valence_band_top_percent": {"Cl 3p": 60, "O 2p": 15, "N 2p": 14, "C 2p": 5, "H 1s": 4, "the rest": 2}, "shares_within_0.3_eV_of_the_conduction_band_bottom_percent": {"C 2p": 52, "O 2p": 18, "N 2p": 15, "H 1s": 8, "the rest": 8}, "shares_of_the_highest_filled_state_percent": {"Cl 3p": 50, "O 2p": 19, "N 2p": 18, "C 2p": 6, "H 1s": 5, "the rest": 1}, "shares_of_the_lowest_empty_state_percent": {"C 2p": 51, "O 2p": 17, "N 2p": 14, "H 1s": 9, "the rest": 9}}, "ground_state": {"method": "r²SCAN+rVV10", "program": "our DFT code", "energy_above_hull_meV_per_atom": 122, "magnetic_order": "none"}, "run_times": {"this_property": ["Our DFT code, r²SCAN+rVV10 single point with density of states (57 atoms, 48 k-points, 448-point k-mesh for the density of states): 1.7 min on 16 vCPUs (AMD EPYC)."]}}